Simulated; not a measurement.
{"material": "HfC on BeTe(001)", "family": "semiconductors under one contact", "design": {"semiconductor": "BeTe", "face": "(001)", "contact": "HfC"}, "name": "HfC on BeTe(001)", "semiconductor": "BeTe", "semiconductor_face": "(001)", "contact": "HfC", "contact_structure": "rock salt", "contact_space_group": "Fm-3m", "spin": "none, so any magnetic order is left out", "terminating_element": null, "segregated_element": null, "method": "Periodic cells of alternating semiconductor and contact, each with two interfaces and its own orientation of the contact, which takes the strain. The learned potential PET-MAD chose each cell's endings and arrangement. Our DFT code then relaxed all but the semiconductor's middle in r²SCAN (PAW, 480 eV). A barrier joins r²SCAN's Fermi level to the bulk's HSE06 band edges through the electrostatic potential in that middle, with spin–orbit coupling in the valence edge. It and the interface energy are means of the cell's two interfaces. The interface energy is against the bulk semiconductor and the strained contact, whose strain energy is the learned potential's, at the chemical potentials given, which are in the middle of any range that is left free, and against the pure element for any added atoms. That with no reservoir has each cell at the potentials that favour it least, of those that the two crystals allow. A relaxation has settled once its forces are under 0.12 eV/Å and the next step promises under 0.03 eV, or once they are under 0.35 eV/Å and two steps have gained under 0.03 eV.", "check_against_measurements": {"summary": "The calculated electron barriers were compared with 84 published values, for cleanly laid metals and a few silicides on 16 semiconductors, and their difference between two semiconductors under one contact was 0.42 eV off (root mean square), or 0.38 eV without two partly finished cases. Diamond, SiC, GaN and ZnO were then set aside, as their barriers had been 0.6 to 1.2 eV off in separate checks of changing the contact, and on the other eleven it was 0.30 eV off, against 0.58 eV for predicting none, with barriers that were 0.16 eV too low on average, and nearly 0.4 eV on ZnS, ZnTe and CdTe. The difference between two contacts on one III–V crystal was worse than predicting none, and so was that between two nitrides or other such compounds on Si or Ge. On Ge, counting a later comparison, six of the seven contacts that were calculated under 0.35 eV measure 0.49 to 0.60. The ordered alloys, InAs, GaSb, AlSb, AlP, BP, BAs, BeTe, CdSe, the polar faces of CdS, compound contacts on any of these but Si and Ge, hole barriers, interface energies and the effect of changing the face are unchecked.", "properties": {"electron barrier": {"bar": "missed, with an error in a change of 0.42 eV, against a bar of 0.40 and 1.50 for predicting no change, once two partly finished cases are counted", "least_change_taken_as_resolved": "0.45 eV"}}, "failed": {"a barrier's change between two contacts on one III–V crystal": "an error in a change of 0.22 eV, against a bar of 0.40 and 0.17 for predicting no change", "a barrier's change between two nitrides or other such compounds on Si or Ge": "an error in a change of 0.36 eV, against a bar of 0.40 and 0.26 for predicting no change"}}, "notes": ["with one cell, the barrier is that of the arrangement found, and another search could give a different one", "every interface is clean and at 0 K; the search lets the outer 3 to 4 Å of each crystal mix, which for a reactive metal can take up most or all of the contact, as that may be only 11 Å thick", "the search is short and can miss the lowest arrangement, and the barriers have no image lowering or band bending", "the k-mesh is shifted to leave out the zone's centre, so states at a band's very edge aren't sampled; a negative barrier means that the Fermi level lies in the band, and its size is rough", "VASP supplied the band edges' small steps from the k-mesh to the true extrema, and the spin–orbit shift"], "caution": "Some of these results are doubtful; see the notes after them.", "electron_barrier_eV": 0.82, "hole_barrier_eV": 1.59, "hse06_band_gap_eV": 2.41, "interface_energy_J_per_m2": 0.88, "interface_energy_with_no_reservoir_J_per_m2": 2.07, "values_are": "means over the cells", "cells_without_a_result": 0, "barrier_standard_error_eV": 0.14, "barrier_standard_error_is": "from the 0.14 eV by which such a contact's cells usually scatter", "chemical_potentials_against_the_elements_eV": {"Be": -0.47, "Te": -0.47, "Hf": -1.14, "C": -1.14}, "cells": [{"contact_face": "(111)", "contact_strains_percent": [3.5, -0.4], "area_angstrom2": 48.1, "formula": "C25Be24Hf30Te27", "electron_barrier_eV": 0.82, "hole_barrier_eV": 1.59, "interface_energy_J_per_m2": 0.88, "k_mesh": [6, 4, 1], "largest_force_eV_per_angstrom": 0.063, "relaxation_settled": true, "thickest_mixed_layer_angstrom": 0.0, "contact_atoms": 55, "contact_atoms_over_3.6_angstrom_from_the_semiconductors": 43, "structure_from_the_learned_potential": {"lattice_angstrom": [[4.002, 4.002, 0.0], [-8.005, 4.002, 0.0], [-1.885, -1.087, 40.391]], "species": ["Hf", "Hf", "Hf", "Hf", "Hf", "C", "C", "C", "C", "C", "Hf", "Hf", "Hf", "Hf", "Hf", "Te", "Te", "Te", "Be", "Be", "Be", "Te", "Te", "Te", "Be", "Be", "Be", "Te", "Te", "Te", "Be", "Be", "Be", "Te", "Te", "Te", "Be", "Be", "Be", "Te", "Te", "Te", "Be", "Be", "Be", "Te", "Te", "Te", "Be", "Be", "Be", "Te", "Te", "Te", "Be", "Be", "Be", "Te", "Te", "Te", "Be", "Be", "Be", "Te", "Te", "Te", "Hf", "Hf", "Hf", "Hf", "Hf", "C", "C", "C", "C", "C", "Hf", "Hf", "Hf", "Hf", "Hf", "C", "C", "C", "C", "C", "Hf", "Hf", "Hf", "Hf", "Hf", "C", "C", "C", "C", "C", "Hf", "Hf", "Hf", "Hf", "Hf", "C", "C", "C", "C", "C"], "cartesian_positions_angstrom": [[-2.415, 3.866, -16.283], [0.799, 4.674, -16.28], [-0.003, 1.474, -16.272], [-5.618, 3.074, -16.265], [-4.798, 6.269, -16.259], [-3.747, 2.51, -14.873], [-0.521, 3.329, -14.825], [-2.961, 5.757, -14.816], [2.674, 4.165, -14.786], [-6.124, 4.951, -14.769], [-1.093, 5.195, -13.751], [1.313, 2.803, -13.73], [-1.9, 2.031, -13.686], [-4.231, 4.349, -13.674], [-3.507, 7.633, -13.669], [0.015, 1.788, -11.378], [-3.979, 2.176, -11.331], [-4.039, 6.0, -11.298], [-1.995, 1.993, -9.897], [-2.012, 6.022, -9.878], [2.0, 1.998, -9.852], [-1.97, 4.003, -8.527], [1.981, 4.005, -8.506], [-6.004, 4.001, -8.481], [-3.986, 4.0, -7.074], [3.994, 4.001, -7.063], [-0.003, 4.008, -7.056], [-4.001, 5.999, -5.676], [-0.001, 2.001, -5.673], [0.004, 6.006, -5.671], [-2.001, 2.001, -4.245], [-2.001, 6.004, -4.245], [2.001, 2.001, -4.245], [-2.001, 4.002, -2.83], [-6.004, 4.002, -2.83], [2.001, 4.002, -2.83], [0.0, 0.0, -1.415], [0.0, 4.002, -1.415], [-4.002, 4.002, -1.415], [0.0, 2.001, 0.0], [0.0, 6.004, 0.0], [-4.002, 6.004, 0.0], [-2.001, 6.004, 1.415], [2.001, 2.001, 1.415], [-2.001, 2.001, 1.415], [-6.004, 4.002, 2.83], [2.001, 4.002, 2.83], [-2.001, 4.002, 2.83], [0.0, 4.002, 4.245], [-4.002, 4.002, 4.245], [0.0, 0.0, 4.245], [0.002, 6.002, 5.674], [-4.003, 6.006, 5.67], [-0.005, 1.998, 5.669], [1.995, 2.007, 7.053], [-2.002, 6.015, 7.063], [-2.001, 1.988, 7.072], [-2.003, 4.006, 8.477], [-6.01, 4.027, 8.502], [1.996, 3.974, 8.521], [-4.004, 4.007, 9.851], [-0.022, 4.014, 9.877], [-8.003, 3.998, 9.894], [-3.996, 2.04, 11.295], [-0.174, 1.978, 11.322], [-3.768, 5.993, 11.371], [-2.339, 2.235, 13.666], [-1.623, 5.511, 13.666], [-4.028, 7.909, 13.678], [-4.8, 4.696, 13.721], [0.814, 3.098, 13.741], [-2.946, 4.125, 14.761], [-6.162, 3.332, 14.777], [0.251, 4.964, 14.811], [-5.326, 6.526, 14.819], [-0.503, 1.748, 14.868], [-4.258, 2.803, 16.253], [-1.063, 3.623, 16.26], [-3.467, 6.014, 16.266], [2.146, 4.422, 16.276], [-6.666, 5.21, 16.274], [0.798, 3.073, 17.526], [-4.005, 7.869, 17.524], [-1.607, 5.475, 17.516], [-2.407, 2.274, 17.52], [-4.803, 4.668, 17.52], [-2.94, 4.138, 18.873], [0.265, 4.938, 18.878], [-5.339, 6.54, 18.88], [-6.136, 3.336, 18.877], [-0.535, 1.742, 18.879], [-1.076, 3.599, 20.191], [2.126, 4.4, 20.192], [-3.478, 5.999, 20.193], [-4.279, 2.798, 20.191], [-6.68, 5.199, 20.193], [-4.815, 4.662, 21.508], [-1.619, 5.461, 21.504], [0.79, 3.059, 21.509], [-4.014, 7.867, 21.509], [-2.414, 2.262, 21.504], [-2.953, 4.126, 22.858], [0.256, 4.926, 22.86], [-5.355, 6.53, 22.868], [-6.156, 3.328, 22.864], [-0.545, 1.722, 22.863]]}, "structure_relaxed_in_r2scan": {"lattice_angstrom": [[4.002, 4.002, 0.0], [-8.005, 4.002, 0.0], [-1.87, -1.074, 40.366]], "species": ["Hf", "Hf", "Hf", "Hf", "Hf", "C", "C", "C", "C", "C", "Hf", "Hf", "Hf", "Hf", "Hf", "Te", "Te", "Te", "Be", "Be", "Be", "Te", "Te", "Te", "Be", "Be", "Be", "Te", "Te", "Te", "Be", "Be", "Be", "Te", "Te", "Te", "Be", "Be", "Be", "Te", "Te", "Te", "Be", "Be", "Be", "Te", "Te", "Te", "Be", "Be", "Be", "Te", "Te", "Te", "Be", "Be", "Be", "Te", "Te", "Te", "Be", "Be", "Be", "Te", "Te", "Te", "Hf", "Hf", "Hf", "Hf", "Hf", "C", "C", "C", "C", "C", "Hf", "Hf", "Hf", "Hf", "Hf", "C", "C", "C", "C", "C", "Hf", "Hf", "Hf", "Hf", "Hf", "C", "C", "C", "C", "C", "Hf", "Hf", "Hf", "Hf", "Hf", "C", "C", "C", "C", "C"], "cartesian_positions_angstrom": [[-2.421, 3.856, -16.27], [0.778, 4.671, -16.277], [-0.014, 1.465, -16.27], [-5.615, 3.053, -16.272], [-4.797, 6.244, -16.265], [-3.756, 2.501, -14.849], [-0.535, 3.324, -14.806], [-2.953, 5.722, -14.811], [2.694, 4.159, -14.713], [-6.127, 4.966, -14.745], [-1.099, 5.194, -13.735], [1.304, 2.796, -13.727], [-1.916, 2.032, -13.67], [-4.247, 4.331, -13.662], [-3.475, 7.601, -13.679], [0.024, 1.828, -11.36], [-3.999, 2.21, -11.314], [-4.03, 6.014, -11.287], [-2.007, 1.985, -9.945], [-2.005, 6.019, -9.893], [2.008, 2.007, -9.878], [-1.972, 3.995, -8.516], [1.985, 4.014, -8.495], [-6.008, 4.008, -8.47], [-3.985, 4.001, -7.086], [3.994, 4.008, -7.07], [-0.002, 4.008, -7.07], [-3.999, 6.002, -5.663], [-0.002, 2.005, -5.656], [0.001, 6.007, -5.659], [-2.001, 2.001, -4.245], [-2.001, 6.004, -4.245], [2.001, 2.001, -4.245], [-2.001, 4.002, -2.83], [-6.004, 4.002, -2.83], [2.001, 4.002, -2.83], [0.0, 0.0, -1.415], [0.0, 4.002, -1.415], [-4.002, 4.002, -1.415], [0.0, 2.001, 0.0], [0.0, 6.004, 0.0], [-4.002, 6.004, 0.0], [-2.001, 6.004, 1.415], [2.001, 2.001, 1.415], [-2.001, 2.001, 1.415], [-6.004, 4.002, 2.83], [2.001, 4.002, 2.83], [-2.001, 4.002, 2.83], [0.0, 4.002, 4.245], [-4.002, 4.002, 4.245], [0.0, 0.0, 4.245], [-0.002, 6.001, 5.663], [-4.008, 6.007, 5.656], [-0.007, 2.001, 5.659], [1.993, 2.006, 7.07], [-2.011, 6.016, 7.071], [-2.004, 1.987, 7.086], [-2.013, 4.01, 8.469], [-6.02, 4.024, 8.498], [2.005, 3.977, 8.515], [-4.012, 3.999, 9.882], [-0.018, 4.006, 9.89], [-7.995, 4.016, 9.948], [-4.022, 2.028, 11.288], [-0.223, 2.007, 11.315], [-3.836, 5.987, 11.364], [-2.341, 2.24, 13.664], [-1.596, 5.481, 13.68], [-4.031, 7.923, 13.67], [-4.799, 4.693, 13.729], [0.814, 3.091, 13.736], [-2.962, 4.122, 14.746], [-6.161, 3.306, 14.72], [0.28, 4.948, 14.809], [-5.321, 6.533, 14.809], [-0.5, 1.754, 14.849], [-4.246, 2.792, 16.271], [-1.054, 3.61, 16.273], [-3.468, 6.017, 16.269], [2.148, 4.416, 16.273], [-6.673, 5.223, 16.282], [0.802, 3.07, 17.527], [-3.996, 7.868, 17.512], [-1.604, 5.47, 17.505], [-2.406, 2.275, 17.515], [-4.804, 4.665, 17.505], [-2.933, 4.138, 18.873], [0.269, 4.931, 18.878], [-5.336, 6.537, 18.879], [-6.133, 3.337, 18.874], [-0.535, 1.735, 18.884], [-1.072, 3.598, 20.184], [2.134, 4.399, 20.187], [-3.473, 6.0, 20.182], [-4.275, 2.795, 20.183], [-6.673, 5.199, 20.188], [-4.806, 4.66, 21.492], [-1.608, 5.463, 21.486], [0.792, 3.055, 21.497], [-4.01, 7.862, 21.495], [-2.41, 2.261, 21.494], [-2.942, 4.128, 22.843], [0.266, 4.921, 22.859], [-5.345, 6.532, 22.863], [-6.151, 3.332, 22.854], [-0.537, 1.727, 22.864]]}}], "notes_on_the_results": {"notes": ["in cell 1 the two interfaces together are rich in the semiconductor's anions, as the search could choose among a face's endings and add atoms; a real contact with fewer to draw on could have another barrier", "the search could add or remove atoms at the chemical potentials given, as if from a reservoir, and the interface energy includes what that gained; had the two crystals been their only source, with pure elements left over, the same cells would give 2.07 J/m², or less if those elements reacted in turn"]}, "run_times": ["structure search with the learned potential PET-MAD, 3 runs (106 to 184 atoms): 495 to 700 s each on 16 vCPUs (AMD EPYC).", "r²SCAN relaxation in our DFT code (106 atoms): 150 s on 16 vCPUs (AMD EPYC).", "r²SCAN single point in our DFT code (106 atoms): 709 s on 16 vCPUs (AMD EPYC)."]}